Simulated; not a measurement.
{"formula": "Sr3Ni3Ga8", "space_group": "Immm", "property": "relaxed structure and formation energy", "method": {"name": "r²SCAN", "program": "dft", "known_error": "On alloys and other crystals with few anions or none in our tests, it missed measured formation enthalpies by 0.05 eV per atom and volumes by 1.5% on average. Its competing phases and elements may have used any of our builds. Put on one zero, their energies agreed within 0.13 meV per atom in nine of ten, but about one magnetic run in fifty ended in another state."}, "notes": ["A learned potential took the relaxation's first steps, and DFT finished it. No distortion of lower symmetry was looked for, except any that an order of spins or orbitals brings, so the crystal may be unstable against one.", "The hull is built from a list of measured and predicted phases of these elements, in the same method. Most of those were relaxed by a learned potential and then loosely by DFT, which in a few left the potential's cell as it was.", "In our tests the cohesive energies of 22 transition metals missed by 0.4 eV per atom on average, and a compound carries its elements' errors in proportion.", "The states at the Fermi level are averaged over about 0.1 eV.", "A label such as Sr1 counts that element's sites, in the structure's order.", "The formation energy is relative to fcc Sr (ferromagnetic in r²SCAN, unlike the real metal; the moments lower that metal by about 8 meV per Sr atom), ferromagnetic fcc Ni and α-Ga.", "Our list of phases has no other structure of this formula, so none was compared."], "structure": {"cell": {"a": 4.23, "b": 10.417, "c": 12.285}, "sites": [["Sr", "2a", 0, 0, 0], ["Sr", "4i", 0, 0, 0.3175], ["Ni", "2d", 0.5, 0, 0.5], ["Ni", "4h", 0, 0.2305, 0.5], ["Ga", "8l", 0, 0.2956, 0.1086], ["Ga", "8l", 0, 0.3382, 0.3273]], "relaxed_in": "r²SCAN", "before_relaxation": {"source": "a calculated one from the Alexandria database", "space_group": "Immm", "cell": {"a": 4.302, "b": 10.344, "c": 12.476}, "sites": [["Sr", "2a", 0, 0, 0], ["Sr", "4i", 0, 0, 0.3206], ["Ni", "2d", 0.5, 0, 0.5], ["Ni", "4h", 0, 0.2345, 0.5], ["Ga", "8l", 0, 0.2937, 0.1091], ["Ga", "8l", 0, 0.3448, 0.3272]]}}, "values": {"formation_energy_eV_per_atom": -0.415, "energy_above_hull_meV_per_atom": 120, "cohesive_energy_eV_per_atom": 3.42, "band_gap_eV": 0.0, "states_at_fermi_level_per_eV_per_atom": 0.28, "unenhanced_sommerfeld_coefficient_mJ_per_K2_per_mol_of_atoms": 0.66, "density_g_per_cm3": 6.12, "volume_Å3_per_atom": 19.33, "magnetic_order": "none", "dimensions_of_bonding": 3, "is_polar": false, "nearest_neighbours_Å": {"Ni–Ga": 2.4, "Sr–Ni": 3.08, "Sr–Ga": 3.14}, "neighbours": {"Sr1": "12 Ga (4 at 3.36 and 8 at 3.44 Å), 4 Ni at 3.52 Å and 2 Sr at 3.90 Å", "Sr2": "4 Ni (2 at 3.08 and 2 at 3.28 Å), 10 Ga (4 at 3.14, 4 at 3.24 and 2 at 3.53 Å) and 1 Sr at 3.90 Å", "Ni1": "4 Ga at 2.51 Å, 4 Sr at 3.08 Å and 4 Ni at 3.20 Å", "Ni2": "6 Ga (2 at 2.40 and 4 at 2.52 Å), 2 Ni at 3.20 Å and 4 Sr (2 at 3.28 and 2 at 3.52 Å)", "Ga1": "3 Ni (1 at 2.51 and 2 at 2.52 Å), 4 Ga (2 at 2.65, 1 at 2.67 and 1 at 2.72 Å) and 3 Sr (2 at 3.14 and 1 at 3.36 Å)", "Ga2": "1 Ni at 2.40 Å, 3 Ga (2 at 2.65 and 1 at 2.72 Å) and 5 Sr (2 at 3.24, 2 at 3.44 and 1 at 3.53 Å) [3 more Ga at 3.37 to 3.39 Å]"}, "lowest_mixture_of_other_formulas": [{"formula": "SrNi2Ga3", "space_group": "Cmcm", "share_of_atoms": 0.536, "formation_energy_eV_per_atom": -0.506, "structure_is_by_analogy": true}, {"formula": "SrGa2", "space_group": "P6/mmm", "share_of_atoms": 0.375, "formation_energy_eV_per_atom": -0.602, "structure_is_from": "the Materials Project"}, {"formula": "Ni2Ga3", "space_group": "P-3m1", "share_of_atoms": 0.089, "formation_energy_eV_per_atom": -0.426, "structure_is_from": "the Materials Project"}], "energy_above_that_mixture_meV_per_atom": 120}, "notes_on_the_results": {"notes": ["No lower state came from starting with parallel or opposed spins.", "Its electrons could fill whole bands, but these overlap the next by at least 1.24 eV."]}, "run_times": {"relaxation_and_ground_state": ["The learned potential PET-OMat, first guess at the structure, which DFT may not use (14 atoms): 9 s on 4 vCPUs (AMD EPYC).", "r²SCAN single point, 4 runs (14 atoms): from 26 s (135 k-points, light settings) to 32 s (144 k-points, light settings) on 4 vCPUs (Intel Xeon), summing to 1.9 min.", "r²SCAN single point, 9 runs: from 7 s (14 atoms, 324 k-points) to 51 s (28 atoms, 72 k-points, spin-polarised, light settings) on 16 vCPUs, summing to 3.3 min.", "r²SCAN relaxation, 2 runs (14 atoms): 28 s (135 k-points, 6 steps) and 29 s (324 k-points, 4 steps) on 16 vCPUs (Intel Xeon).", "r²SCAN single point with band energies (14 atoms, 160 k-points, bands at 135 k-points): 27 s on 16 vCPUs (Intel Xeon).", "Together these used 84 vCPU-minutes."]}}